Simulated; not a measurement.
{"formula": "Y3Ru2Ga", "space_group": "P4/mmm", "property": "orbital make-up of the electronic states", "method": {"name": "r²SCAN, with Löwdin's projections of the states", "program": "our DFT code", "known_error": "In our tests on 61 crystals, our DFT code and VASP agreed within 0.05 eV on a centre and 1 point on a share nine times in ten, but another choice of orbitals often changes a share by 10 to 60% of itself, and typically moves a centre by 0.1 eV, or by 0.3 for an early metal's d and 0.7 for a metal's p."}, "notes": ["Our DFT code projects the states on free atoms' orbitals, made orthogonal by Löwdin's method, and our own script averages over energy, so counts and shares are approximate.", "A shell's centre is the mean energy of the middle 80% of its filled states, over all its element's atoms, and its marks are the means around their 10% and 90% points. Its count includes its share of the bonds, so a formally empty shell has one too.", "Energies are from the Fermi level, and states are counted down to −12 eV, or −17 for Y 4d, Ga 4s and Ga 4p. A shell may have gaps between its marks, so its centre is a mean and needn't be a level. Weight in a distant band can pull a mark far out, and the centre too.", "Densities of states are of both spins, and are converged to about 5%, except beside narrow peaks and in dips. Those at the Fermi level are averaged over about 0.1 eV, so beside a steep edge they take in its tail.", "The rest of the states lies in shells that aren't named, such as most elements' outer s, or in no orbital, as between the atoms. Most metals' empty p shells aren't projected on, so their neighbours' counts and shares take in part of that weight.", "The d shell of Y is wide enough to take in part of the neighbours' states, so its weight in the filled states and at the Fermi level can be too high."], "structure": {"cell": {"a": 3.461, "c": 10.36}, "sites": [["Y", "1a", 0, 0, 0], ["Y", "2g", 0, 0, 0.3187], ["Ru", "2h", 0.5, 0.5, 0.1652], ["Ga", "1d", 0.5, 0.5, 0.5]], "relaxed_in": "r²SCAN", "starting_structure": "a calculated one from the Alexandria database"}, "values": {"filled_shells": {"Y 4d": {"electrons_per_atom": 2.1, "centre_eV": -1.86, "lower_mark_eV": -3.9, "upper_mark_eV": -0.5}, "Ru 4d": {"electrons_per_atom": 7.5, "centre_eV": -1.57, "lower_mark_eV": -2.6, "upper_mark_eV": -0.7}, "Ga 4s": {"electrons_per_atom": 1.2, "centre_eV": -6.26, "lower_mark_eV": -7.6, "upper_mark_eV": -3.4}, "Ga 4p": {"electrons_per_atom": 2.2, "centre_eV": -1.86, "lower_mark_eV": -4.5, "upper_mark_eV": -0.4}}, "states_at_the_fermi_level_per_eV_per_atom": 0.52, "mean_states_per_eV_per_atom_in_ranges_from_the_fermi_level": {"−1.5 to 0 eV": 1.25, "−0.3 to 0 eV": 0.56, "0 to 0.3 eV": 0.45, "0 to 1.5 eV": 0.44}, "shares_at_the_fermi_level_percent": {"Y 4d": 43, "Ru 4d": 26, "Ga 4p": 14, "Ga 4s": 1, "the rest": 16}, "states_at_the_fermi_level_per_eV_per_atom_of_its_element": {"Y 4d": 0.45, "Ru 4d": 0.41, "Ga 4s": 0.018, "Ga 4p": 0.45}}, "ground_state": {"method": "r²SCAN", "program": "our DFT code", "energy_above_hull_meV_per_atom": 36, "magnetic_order": "none"}, "notes_on_the_results": {"notes": ["Within 1.5 eV of the Fermi level the density of states, per eV and atom and averaged over about 0.1 eV, is highest (2.05) at the lower end of that range. Within 1.5 eV of the Fermi level it is lowest (0.33) at +0.70 eV."]}, "run_times": {"this_property": ["Our DFT code, r²SCAN single point with density of states (6 atoms, 400 k-points, 2,527-point k-mesh for the density of states): 33 s on 4 vCPUs (AMD EPYC)."]}}